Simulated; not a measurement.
{"formula": "Cr3NiPt12", "space_group": "P4/mmm", "property": "relaxed structure and formation energy", "method": {"name": "r²SCAN", "program": "our DFT code", "known_error": "On magnetic metals in our tests, it missed measured formation enthalpies by 0.08 eV per atom and volumes by 2% on average. Its competing phases and elements may have used any of our builds. Put on one zero, their energies agreed within 0.13 meV per atom in nine of ten, but about one magnetic run in fifty ended in another state."}, "notes": ["A learned potential took the relaxation's first steps, and DFT finished it. No distortion of lower symmetry was looked for, except any that an order of spins or orbitals brings, so the crystal may be unstable against one.", "The values with spin–orbit coupling rest on a further run, with no atom moved and the spins started along c. All the others leave it out. In our tests on six compounds, our DFT code and VASP differed by 0.01 eV per atom on average in the coupling's effect on the formation energy.", "The hull is built from a list of measured and predicted phases of these elements, in the same method. Most of those were relaxed by a learned potential and then loosely by DFT, which in a few left the potential's cell as it was.", "In our tests the cohesive energies of 22 transition metals missed by 0.4 eV per atom on average, and a compound carries its elements' errors in proportion.", "The states at the Fermi level are averaged over about 0.1 eV.", "A label such as Cr1 counts that element's sites, in the structure's order.", "The formation energy is relative to antiferromagnetic bcc Cr, ferromagnetic fcc Ni and fcc Pt.", "Our list of phases has no other structure of this formula, so none was compared.", "r²SCAN puts the magnetic metals Cr, Fe and Co too low in energy beside many of their compounds, so one that has been made can seem unstable, most of all where that element is among its competing phases. In our tests, the formation energies of CoSb, Co₂P, Zr₂Co, HfCo₂, FeGe, FeSi and Cr₃Si lay about 0.1 to 0.2 eV per atom above measured ones, but those of Pt's alloys with Cr or Fe (CrPt₃, FePt, FePt₃ and Fe₃Pt) lay about as far below.", "A non-collinear magnetic order, of which none was calculated, may be lower.", "r²SCAN can give a metal moments that are too large, or that the real one lacks, and can choose the wrong order."], "structure": {"cell": {"a": 3.892, "c": 15.544}, "sites": [["Cr", "1a", 0, 0, 0], ["Cr", "2g", 0, 0, 0.2528], ["Ni", "1b", 0, 0, 0.5], ["Pt", "1c", 0.5, 0.5, 0], ["Pt", "1d", 0.5, 0.5, 0.5], ["Pt", "2h", 0.5, 0.5, 0.2518], ["Pt", "4i", 0, 0.5, 0.1262], ["Pt", "4i", 0, 0.5, 0.3771]], "relaxed_in": "r²SCAN", "before_relaxation": {"source": "a guess, made by putting other elements into another crystal's structure, and relaxing or resizing it with learned potentials", "space_group": "P4/mmm", "cell": {"a": 3.892, "c": 15.59}, "sites": [["Cr", "1a", 0, 0, 0], ["Cr", "2g", 0, 0, 0.2518], ["Ni", "1b", 0, 0, 0.5], ["Pt", "1c", 0.5, 0.5, 0], ["Pt", "1d", 0.5, 0.5, 0.5], ["Pt", "2h", 0.5, 0.5, 0.2511], ["Pt", "4i", 0, 0.5, 0.1255], ["Pt", "4i", 0, 0.5, 0.3766]]}}, "values": {"formation_energy_eV_per_atom": -0.275, "energy_above_hull_meV_per_atom": 2, "cohesive_energy_eV_per_atom": 5.48, "band_gap_eV": 0.0, "states_at_fermi_level_per_eV_per_atom": 1.23, "unenhanced_sommerfeld_coefficient_mJ_per_K2_per_mol_of_atoms": 2.89, "density_g_per_cm3": 18.02, "volume_Å3_per_atom": 14.72, "magnetic_order": "antiferromagnetic", "kind_of_order_is_decided_in_this_method": true, "net_moment_μB_per_formula_unit": 0.0, "formation_energy_with_spin_orbit_eV_per_atom": -0.263, "band_gap_with_spin_orbit_eV": 0.0, "states_at_fermi_level_with_spin_orbit_per_eV_per_atom": 1.19, "dimensions_of_bonding": 3, "is_polar": false, "nearest_neighbours_Å": {"Ni–Pt": 2.73, "Pt–Pt": 2.73, "Cr–Pt": 2.74}, "neighbours": {"Cr1 and Cr2": "12 Pt at 2.74 to 2.77 Å [cuboctahedron]", "Ni": "12 Pt (8 at 2.73 and 4 at 2.75 Å) [cuboctahedron]", "Pt1, Pt3 and Pt4": "4 Cr at 2.75 to 2.77 Å and 8 Pt at 2.75 to 2.76 Å [cuboctahedron]", "Pt2": "8 Pt at 2.73 Å and 4 Ni at 2.75 Å [cuboctahedron]", "Pt5": "2 Ni at 2.73 Å, 8 Pt (2 at 2.73 and 6 at 2.75 Å) and 2 Cr at 2.74 Å [cuboctahedron]"}, "shortest_distances_of_other_pairs_Å": {"Cr–Ni": 3.84, "Cr–Cr": 3.89, "Ni–Ni": 3.89}, "lowest_mixture_of_other_formulas": [{"formula": "CrPt3", "space_group": "Pm-3m", "share_of_atoms": 0.625, "formation_energy_eV_per_atom": -0.334, "structure_is_from": "the Materials Project"}, {"formula": "CrPt5", "space_group": "Cmmm", "share_of_atoms": 0.188, "formation_energy_eV_per_atom": -0.239, "structure_is_from": "Alexandria"}, {"formula": "NiPt2", "space_group": "I4/mmm", "share_of_atoms": 0.188, "formation_energy_eV_per_atom": -0.125, "structure_is_from": "Alexandria"}], "energy_above_that_mixture_meV_per_atom": 2}, "notes_on_the_results": {"notes": ["The relaxed crystal is itself among the listed phases, one built by analogy with a form of Mn₃NiPt₁₂."]}, "run_times": {"relaxation_and_ground_state": ["The learned potential PET-OMat, first guess at the structure, which DFT may not use (16 atoms): 10 s on 4 vCPUs (AMD EPYC).", "Our DFT code, r²SCAN single point, 6 runs (16 atoms, spin-polarised): from 28 s (36 k-points) to 1.7 min (196 k-points, light settings) on 4 vCPUs (Intel Xeon), summing to 6.5 min.", "Our DFT code, r²SCAN single point, 13 runs (spin-polarised): from 15 s (16 atoms, 256 k-points, light settings) to 2.2 min (32 atoms, 432 k-points) on 16 vCPUs, summing to 12 min.", "Our DFT code, r²SCAN relaxation, 3 runs (spin-polarised, 5 steps): from 15 s to 52 s (both of those: 16 atoms, 196 k-points) on 16 vCPUs, summing to 1.7 min.", "Our DFT code, r²SCAN single point (32 atoms, 98 k-points, spin-polarised, light settings): 51 s on 16 vCPUs (AMD EPYC).", "Our DFT code, r²SCAN single point with band energies (32 atoms, 432 k-points, bands at 69 k-points, spin-polarised): 78 s on 16 vCPUs (AMD EPYC).", "Our DFT code, r²SCAN single point with density of states (32 atoms, 36 k-points, 288-point k-mesh for the density of states, spin-polarised): 26 s on 16 vCPUs (AMD EPYC).", "Our DFT code, r²SCAN+SOC single point with density of states (32 atoms, 36 k-points, 288-point k-mesh for the density of states): 4.5 min on 16 vCPUs (Intel Xeon).", "Together these used 6.0 vCPU-hours."]}}